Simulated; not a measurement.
{"material": "amorphous Ge₃₄S₆₆", "family": "selector and phase-change alloys", "design": {"base": "S", "second": "Ge", "second_percent": 34, "third": null, "third_percent": 0, "fourth": null, "fourth_percent": 0}, "nominal_atomic_percent": {"Ge": 34.0, "S": 66.0}, "method": "One cell of this glass, which learned potentials quenched from the melt and DFT then relaxed. One cell's values scatter about the glass's. The melts were cooled under a load, which was chosen to bring six trial glasses near their measured densities. So fast a quench leaves more disorder than a real glass has, and the composition may really crystallise or unmix. VASP then calculated the cells in r²SCAN+rVV10 at one k-point, without spin. A cell counts as relaxed if no force is over 0.15 eV/Å. A learned potential proposes how the ions follow a strain or a field, and directions in which it slides are pinned. That can leave one cell's modulus a fifth too high. The moduli are Voigt's averages, an upper bound. Neighbours are counted within 0.4 Å of the sum of their covalent radii but not across four-membered rings, and their means are over the atoms. The mean bond length averages each kind of bond's median. The formation energy is from the elements' crystals and molecules, whose runs had their own cutoff and k-meshes, with no correction. The electrons' responses are plain r²SCAN's. The spectrum is of independent electrons on a finer mesh, with the empty bands raised by HSE06's shift. Tauc's line is fitted where α is 100,000 to 400,000 per cm. The index is at 1550 nm, from that spectrum alone. The index leaves out the defects' absorption, below the Tauc gap or under 0.25 eV in r²SCAN. A nearly gapless cell's index can be a fifth from the others'.", "check_against_measurements": {"summary": "Against measurements on chalcogenide films and glasses, this method's mean error, and its root-mean-square error in a change, were: density 3% low and 4% (32 cases, and 1 with no value); Young's modulus 14% low and 20% (32 cases); index 7% high and 11% (18 cases); dielectric constant κ 4% high and 24% (8 cases, and 2 with no value); Tauc gap 22% low and 29% (27 cases). Over amorphous materials of all sorts, they were 1% high and 2% for 50 bond lengths, and 1% high and 13% for 53 coordination numbers. Between like materials the Tauc gap did no better than predicting no change. There were too few cases to judge dielectric constant κ. No formation energy or thermal conductivity was compared.", "properties": {"density": {"bar": "met", "least_change_taken_as_resolved": "10%"}, "Young's modulus": {"bar": "missed, with an error in a change of 20%, against a bar of 13% and 44% for predicting no change", "least_change_taken_as_resolved": "22%"}, "refractive index": {"bar": "missed, with an error in a change of 11%, against a bar of 3.5% and 22% for predicting no change", "least_change_taken_as_resolved": "13%"}, "mean bond length": {"bar": "missed, with an error in a change of 2.7% among films, against a bar of 2% and 22% for predicting no change", "least_change_taken_as_resolved": "4%"}, "mean coordination number": {"bar": "missed, with an error in a change of 13% (15% among films), against a bar of 10% and 69% for predicting no change", "least_change_taken_as_resolved": "17%"}}, "failed": {"Tauc gap, between like materials": "an error in a change of 29%, against a bar of 9% and 24% for predicting no change"}}, "atoms_in_the_cell": {"Ge": 34, "S": 66}, "density_g_per_cm3": 2.711, "youngs_modulus_gpa": 14.564, "mean_coordination": 2.64, "mean_bond_length_angstrom": 2.23, "formation_energy_ev_per_atom": -0.288, "bulk_modulus_gpa": 12.686, "shear_modulus_gpa": 5.564, "failures": [], "structure_from_the_learned_potential": {"cubic_cell_side_angstrom": 14.034, "positions_angstrom": {"Ge": [[1.855, 3.468, 10.863], [0.358, 3.742, 5.783], [7.401, 12.863, 1.086], [11.475, 10.641, 5.83], [0.493, 7.072, 4.586], [1.871, 9.823, 3.129], [6.813, 7.704, 8.317], [3.5, 6.826, 2.656], [12.502, 9.219, 2.83], [6.091, 11.133, 8.204], [11.472, 12.66, 10.683], [5.849, 5.149, 2.685], [7.391, 1.838, 2.764], [4.889, 0.429, 8.284], [9.338, 5.357, 11.914], [1.541, 13.357, 2.249], [9.864, 8.348, 6.656], [12.895, 6.409, 11.873], [13.786, 2.251, 2.53], [13.586, 12.564, 7.95], [9.042, 4.538, 1.227], [2.092, 1.861, 13.945], [5.45, 9.137, 11.025], [2.505, 9.988, 12.165], [13.589, 9.931, 10.242], [13.217, 0.108, 13.957], [1.577, 1.51, 7.3], [1.888, 6.71, 11.421], [8.499, 5.178, 6.851], [8.158, 13.765, 8.903], [10.699, 7.402, 0.215], [5.505, 10.958, 13.875], [7.646, 1.686, 6.149], [9.8, 11.231, 13.906]], "S": [[12.584, 11.124, 3.965], [8.346, 4.559, 10.076], [0.542, 10.579, 8.363], [9.06, 7.433, 12.726], [3.402, 2.986, 12.587], [7.918, 12.134, 7.425], [8.379, 3.866, 13.247], [0.407, 5.873, 6.458], [9.409, 13.499, 10.732], [2.376, 2.781, 5.64], [9.139, 1.315, 7.741], [5.612, 9.213, 7.171], [9.41, 10.046, 5.273], [7.188, 12.197, 13.001], [5.494, 1.904, 6.724], [10.505, 9.146, 1.65], [11.997, 8.865, 7.08], [6.423, 5.784, 7.29], [6.125, 7.171, 10.36], [13.956, 7.58, 10.128], [11.571, 12.546, 6.987], [2.527, 11.896, 3.593], [3.677, 8.984, 2.159], [2.348, 7.986, 13.159], [11.529, 12.999, 12.936], [3.376, 9.502, 10.193], [4.899, 6.345, 4.309], [8.906, 8.353, 8.651], [1.167, 13.419, 6.689], [11.091, 5.443, 1.154], [7.841, 6.056, 2.304], [6.699, 10.813, 10.324], [2.979, 1.41, 9.067], [0.442, 0.543, 3.729], [3.453, 11.652, 13.281], [9.797, 4.739, 8.613], [3.056, 5.482, 10.117], [4.3, 12.37, 7.707], [0.597, 0.976, 12.504], [0.05, 12.381, 0.934], [6.309, 0.407, 9.992], [13.731, 2.65, 7.649], [9.6, 6.514, 5.478], [7.767, 0.32, 4.36], [12.929, 3.643, 4.064], [0.321, 9.298, 1.605], [5.604, 3.038, 3.307], [12.117, 1.572, 1.169], [12.397, 7.324, 3.923], [13.165, 13.777, 9.785], [4.426, 5.638, 1.027], [1.246, 3.357, 1.328], [0.446, 10.849, 12.034], [1.445, 6.019, 2.893], [8.463, 3.576, 5.346], [0.617, 5.203, 12.54], [3.192, 0.365, 1.167], [11.413, 10.444, 10.322], [12.556, 8.076, 13.236], [9.484, 12.52, 1.731], [1.515, 8.96, 5.158], [5.778, 8.871, 13.216], [6.736, 0.905, 0.869], [5.937, 11.414, 1.974], [9.405, 2.732, 2.429], [11.477, 4.825, 11.403]]}}, "structure_relaxed_by_dft": {"cubic_cell_side_angstrom": 14.11, "positions_angstrom": {"Ge": [[2.122, 3.366, 11.261], [0.32, 3.784, 5.826], [7.333, 12.909, 1.05], [11.543, 10.817, 5.845], [0.401, 7.076, 4.563], [1.805, 9.805, 3.181], [6.927, 7.852, 8.368], [3.474, 6.866, 2.664], [12.543, 9.277, 2.756], [6.167, 11.297, 8.291], [11.417, 13.038, 10.718], [5.85, 5.191, 2.613], [7.405, 1.872, 2.728], [4.886, 0.499, 8.298], [9.603, 5.283, 11.907], [1.385, 13.28, 2.382], [9.945, 8.487, 6.653], [13.285, 6.064, 11.941], [13.901, 2.178, 2.646], [13.616, 12.719, 8.049], [9.095, 4.571, 1.139], [2.178, 1.626, 0.115], [5.429, 9.23, 11.054], [2.303, 9.972, 12.08], [13.215, 9.707, 10.152], [13.251, 0.093, 0.004], [1.581, 1.591, 7.367], [2.093, 6.421, 11.686], [8.559, 5.309, 6.85], [8.17, 14.047, 9.012], [10.945, 7.39, 0.063], [5.383, 11.034, 13.858], [7.637, 1.799, 6.128], [9.821, 11.48, 13.819]], "S": [[12.58, 11.19, 3.891], [8.544, 4.565, 10.065], [0.341, 10.753, 8.376], [9.295, 7.38, 12.659], [3.622, 2.638, 12.942], [8.009, 12.35, 7.581], [8.516, 3.845, 13.222], [0.273, 5.921, 6.46], [9.428, 0.007, 10.844], [2.327, 2.827, 5.631], [9.114, 1.483, 7.735], [5.779, 9.382, 7.191], [9.445, 10.22, 5.335], [7.083, 12.333, 13.016], [5.472, 1.933, 6.669], [10.676, 9.22, 1.399], [12.076, 9.025, 7.075], [6.502, 5.918, 7.347], [6.237, 7.292, 10.395], [0.407, 6.798, 10.222], [11.692, 12.796, 6.852], [2.35, 11.859, 3.783], [3.664, 9.04, 2.25], [2.409, 8.011, 13.203], [11.432, 13.415, 13.024], [3.393, 9.535, 10.173], [4.935, 6.369, 4.276], [9.045, 8.426, 8.685], [1.217, 13.579, 6.849], [11.152, 5.463, 1.16], [7.844, 6.089, 2.182], [6.75, 10.898, 10.395], [3.042, 1.546, 9.101], [0.313, 0.421, 3.866], [3.311, 11.617, 13.277], [9.929, 4.842, 8.569], [3.626, 5.185, 10.789], [4.337, 12.481, 7.797], [0.664, 0.883, 12.725], [14.011, 12.366, 0.987], [6.274, 0.561, 10.029], [13.81, 2.745, 7.727], [9.614, 6.662, 5.445], [7.827, 0.403, 4.357], [13.004, 3.651, 4.084], [0.332, 9.296, 1.588], [5.599, 3.074, 3.22], [12.241, 1.652, 1.23], [12.393, 7.376, 3.862], [13.132, 14.096, 9.781], [4.375, 5.695, 0.998], [1.463, 3.157, 1.587], [0.319, 10.857, 11.904], [1.425, 6.018, 2.898], [8.402, 3.723, 5.308], [0.852, 4.979, 13.0], [3.153, 0.061, 1.373], [11.165, 10.943, 10.332], [12.833, 7.881, 13.144], [9.413, 12.567, 1.704], [1.417, 8.934, 5.197], [5.819, 8.959, 13.238], [6.673, 0.895, 0.885], [5.84, 11.467, 1.901], [9.416, 2.762, 2.372], [11.704, 4.575, 11.506]]}}, "run_times": ["melt and quench on a learned NEP in LAMMPS, and an anneal on PET-MAD-S 1.6, 6 runs (100 atoms): 1,527 to 1,559 s each on 4 vCPUs (AMD EPYC).", "r²SCAN+rVV10 relaxation in VASP, 6 runs (100 atoms): 281 to 1,225 s each on 16 vCPUs (AMD EPYC, Intel Xeon).", "r²SCAN response to a field in VASP, 4 runs (100 atoms): 1,811 to 2,514 s each on 16 vCPUs (AMD EPYC, Intel Xeon).", "r²SCAN+rVV10 force constants in VASP, 4 runs (100 atoms): 588 to 838 s each on 16 vCPUs (AMD EPYC, Intel Xeon).", "r²SCAN+rVV10 elastic constants in VASP, 6 runs (100 atoms): 612 to 1,192 s each on 16 vCPUs (AMD EPYC, Intel Xeon).", "HSE06 levels in VASP, 4 runs (100 atoms): 140 to 203 s each on 16 vCPUs (AMD EPYC, Intel Xeon).", "r²SCAN optical spectrum in VASP, 4 runs (100 atoms): 380 to 779 s each on 16 vCPUs (AMD EPYC, Intel Xeon)."]}